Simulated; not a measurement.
{"formula": "BaCaGe4", "space_group": "Immm", "property": "electric field gradients and quadrupole couplings", "method": {"name": "r²SCAN", "program": "dft", "known_error": "In our tests on 74 crystals, 83 quadrupole couplings of various elements lay typically 10% from the measured ones, and within 25% four times in five, though small ones can be far off."}, "notes": ["The gradients are for atoms at rest. Vzz is the tensor's principal value of largest size. A coupling is the size of eQVzz/h, for the isotope's tabulated quadrupole moment Q (Stone, IAEA, INDC(NDS)-0833, 2021)."], "caution": "Some of these results are doubtful; see the notes after them.", "values": {"sites": {"Ba": {"Vzz_1e21_V_per_m2": 5.45, "asymmetry": 0.07, "Vzz_axis": "along a", "isotope": "137Ba", "quadrupole_coupling_size_MHz": 31.1, "highest_NQR_line_MHz": 15.6}, "Ca": {"Vzz_1e21_V_per_m2": -1.69, "asymmetry": 0.85, "isotope": "43Ca", "quadrupole_coupling_size_MHz": 1.67, "highest_NQR_line_MHz": 0.33}, "Ge": {"Vzz_1e21_V_per_m2": 7.6, "asymmetry": 0.73, "isotope": "73Ge", "quadrupole_coupling_size_MHz": 36.0, "highest_NQR_line_MHz": 5.73}}}, "structure": {"cell": {"a": 4.052, "b": 8.161, "c": 9.408}, "sites": [["Ba", "2a", 0, 0, 0], ["Ca", "2c", 0.5, 0.5, 0], ["Ge", "8l", 0, 0.3381, 0.2272]], "relaxed_in": "r²SCAN", "starting_structure": "a calculated one from the Alexandria database"}, "ground_state": {"method": "r²SCAN", "program": "dft", "energy_above_hull_meV_per_atom": 128, "magnetic_order": "none"}, "notes_on_the_results": {"notes": ["At Ca and Ge, a coarser mesh of k-points may change the gradient by up to a quarter, or by 0.04 × 10²¹ V/m² where it is small.", "Where the asymmetry is near 1, Vzz's sign and axis say little."]}, "run_times": {"this_property": ["r²SCAN single point with electric field gradients (6 atoms, 2,880 k-points): 15 s on 16 vCPUs (Intel Xeon).", "r²SCAN single point with electric field gradients (6 atoms, 1,200 k-points): 22 s on 4 vCPUs (Intel Xeon).", "Together these used 5.5 vCPU-minutes."]}}